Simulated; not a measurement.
{"formula": "Cu3Au12In", "space_group": "P4/mmm", "property": "Bader charges", "method": {"name": "r²SCAN, with Bader's analysis of the density", "program": "our DFT code", "known_error": "In our tests on over 100 crystals, our DFT code's and VASP's mean charges of an element differed by 0.01 e in the median, and by about 0.3 e at most, in perchlorates, where our DFT code's match a calculation with all the electrons."}, "notes": ["Sites are numbered by element in the order of the structure's list, and are given only where an element's atoms differ by 0.05 e or more.", "A Bader charge is not an oxidation state: in a salt it's usually smaller, and in an alloy it also counts how the atoms share the space.", "Our own script averages the atoms' charges, and gives any maximum of the density on a bond between two like atoms of a non-metal or metalloid to those atoms.", "Electrons between the atoms, as in an electride, count as an atom's unless the density has a maximum there.", "The values leave out spin–orbit coupling."], "structure": {"cell": {"a": 4.067, "c": 16.155}, "sites": [["Cu", "1a", 0, 0, 0], ["Cu", "2g", 0, 0, 0.2422], ["Au", "1c", 0.5, 0.5, 0], ["Au", "1d", 0.5, 0.5, 0.5], ["Au", "2h", 0.5, 0.5, 0.2428], ["Au", "4i", 0, 0.5, 0.1212], ["Au", "4i", 0, 0.5, 0.3648], ["In", "1b", 0, 0, 0.5]], "relaxed_in": "r²SCAN", "starting_structure": "a calculated one from the Alexandria database"}, "values": {"mean_charges_e": {"Cu": 0.42, "Au": -0.18, "In": 0.93}, "charges_of_unlike_sites_e": {"Au1": -0.13, "Au2": -0.36, "Au3": -0.13, "Au4": -0.15, "Au5": -0.21}, "mean_basin_volumes_Å3": {"Cu": 11.5, "Au": 18.1, "In": 15.1}}, "ground_state": {"method": "r²SCAN", "program": "our DFT code", "energy_above_hull_meV_per_atom": 20, "magnetic_order": "none"}, "run_times": {"this_property": ["Our DFT code, r²SCAN single point with Bader charges (16 atoms, 768 k-points): 34 s on 16 vCPUs (Intel Xeon)."]}}